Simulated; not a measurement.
{"formula": "Li2Ag4P6O18·2H2O", "space_group": "P-1", "property": "Bader charges", "method": {"name": "r²SCAN, with Bader's analysis of the density", "program": "our DFT code", "known_error": "In our tests on over 100 crystals, our DFT code's and VASP's mean charges of an element differed by 0.01 e in the median, and by about 0.3 e at most, in perchlorates, where our DFT code's match a calculation with all the electrons."}, "notes": ["Sites are numbered by element in the order of the structure's list, and are given only where an element's atoms differ by 0.05 e or more.", "A Bader charge is not an oxidation state: in a salt it's usually smaller, and in an alloy it also counts how the atoms share the space.", "Our own script averages the atoms' charges, and gives any maximum of the density on a bond between two like atoms of a non-metal or metalloid to those atoms.", "The remaining notes are on the crystal's structure and ground state.", "r²SCAN puts Cu's and Ag's filled d levels too high, so such a compound's gap is typically 0.8 to 1.5 eV too narrow, and can close."], "structure": {"cell": {"a": 7.591, "b": 7.606, "c": 8.398, "alpha": 72.83, "beta": 74.16, "gamma": 71.95}, "sites": [["Li", "2i", 0.0925, 0.2916, 0.334], ["Ag", "2i", 0.3459, 0.5638, 0.4027], ["Ag", "2i", 0.419, 0.3012, 0.9851], ["H", "2i", 0.2259, 0.0144, 0.1746], ["H", "2i", 0.3783, 0.9953, 0.2673], ["P", "2i", 0.0999, 0.7131, 0.0938], ["P", "2i", 0.2607, 0.7581, 0.7319], ["P", "2i", 0.2635, 0.1731, 0.6726], ["O", "2i", 0.0969, 0.789, 0.8941], ["O", "2i", 0.1121, 0.1709, 0.8475], ["O", "2i", 0.1192, 0.505, 0.1467], ["O", "2i", 0.17, 0.7319, 0.6066], ["O", "2i", 0.1755, 0.2966, 0.5267], ["O", "2i", 0.237, 0.7899, 0.1356], ["O", "2i", 0.2749, 0.0919, 0.2183], ["O", "2i", 0.3196, 0.955, 0.6623], ["O", "2i", 0.43, 0.6105, 0.7867], ["O", "2i", 0.4351, 0.2085, 0.6994]], "relaxed_in": "r²SCAN", "starting_structure": "a calculated one from the Materials Project"}, "values": {"mean_charges_e": {"Li": 0.91, "Ag": 0.74, "H": 0.64, "P": 3.87, "O": -1.53}, "charges_of_unlike_sites_e": {"O1": -1.61, "O2": -1.61, "O3": -1.55, "O4": -1.53, "O5": -1.55, "O6": -1.52, "O7": -1.25, "O8": -1.62, "O9": -1.5, "O10": -1.52}, "mean_basin_volumes_Å3": {"Li": 3.1, "Ag": 19.7, "H": 1.7, "P": 2.9, "O": 16.0}}, "ground_state": {"method": "r²SCAN", "program": "our DFT code", "energy_above_hull_meV_per_atom": 15, "magnetic_order": "none"}, "run_times": {"this_property": ["Our DFT code, r²SCAN single point with Bader charges (36 atoms, 100 k-points): 32 s on 16 vCPUs (AMD EPYC)."]}}